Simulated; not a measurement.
{"material": "amorphous Hf₀.₆La₀.₄O₁.₅₄N₀.₁₇ on 4H-SiC", "family": "amorphous insulators on GaN and silicon carbide", "design": {"channel": "4H-SiC", "host": "Hf", "guest": "La", "share": 0.4, "nitrogen": 0.1}, "what": "one cell of amorphous Hf₀.₆La₀.₄O₁.₅₄N₀.₁₇", "formula": "Hf21La14N6O54", "method": "Quenched from the melt with the learned potential PET-MAD, which also gave the vibrations, and relaxed with its cell in r²SCAN (our DFT code). The gap with vibrations is from one snapshot, so its difference from the gap at rest is noisy. A gap is at Γ. It passes over one filled level for every 20 anions, and up to as many empty ones that are spread over fewer than ten atoms. The optical permittivity is from r²SCAN in VASP.", "check_against_measurements": {"summary": "Barriers for holes were compared with 18 photoemission values from three groups, mostly of simple oxides on GaN. A change of insulator within one group's values was 0.63 eV off, against 1.03 eV for predicting no change, but among the metal oxides alone it was hardly better than predicting no change. Barriers for electrons failed the same check (1.6 eV off, no better than no change), and oxynitrides, the interface's own dipole and the other properties are unchecked.", "properties": {"barrier for holes": {"bar": "missed, with an error in a change of 0.63 eV, where 0.5 was allowed and predicting no change gives 1.03", "least_change_taken_as_resolved": "0.65 eV"}}, "failed": {"barrier for electrons": "an error in a change of 1.63 eV, against a bar of 0.50 and 1.60 for predicting no change"}}, "known_limit": "Against 12 measured cases on GaN and SiC, ten of this method's conduction edges were within about 0.8 eV, as often high as low. MgO's was about 3 eV too low, and that of an oxide of Al and Ti 1.5 eV too high. So a change in the barrier for electrons between insulators was no better than predicting none.", "caveats": ["By our own rule, a cell is partly crystallised if its cations' strongest Bragg peak is over half a perfect crystal's. Glassy ones have 0.15 to 0.4 of it, and some lie between.", "The hybrid's gaps of these glasses can miss those of real films by about 2 eV either way. Silica's is 9.9 eV against a measured 8.9 (Afanas'ev and Stesmans, 2000), and MgO's barriers on GaN are 2.3 eV for holes and 0.1 for electrons, against a measured 1.2 and 2.8 (Supardan and colleagues, 2019)."], "quench_ps": 13.8, "partly_crystallised": false, "density_g_cm3": 8.047, "optical_permittivity_zz": 4.364, "gap_ev": {"r2scan": 3.567, "hse06": 4.411, "dielectric_dependent_pbe0": 4.979, "dielectric_dependent_pbe0_with_vibrations": 4.647}, "cations": {"Hf": {"anions_around": 5.952, "median_bond_angstrom": 2.102}, "La": {"anions_around": 7.357, "median_bond_angstrom": 2.521}}, "largest_force_left_ev_angstrom": 0.334, "structure_from_learned_potential": {"lattice_angstrom": [[11.213, 0.0, 0.0], [0.0, 11.213, 0.0], [0.0, 0.0, 11.213]], "sites_fractional": [["N", 0.3992, 0.9371, 0.4792], ["La", 0.1326, 0.9079, 0.8381], ["O", 0.5718, 0.4522, 0.297], ["O", 0.7738, 0.5311, 0.8398], ["Hf", 0.1847, 0.5857, 0.2962], ["Hf", 0.5993, 0.6339, 0.2957], ["N", 0.0876, 0.8894, 0.4393], ["N", 0.1747, 0.0869, 0.6858], ["O", 0.7898, 0.8434, 0.7899], ["O", 0.5546, 0.6162, 0.1221], ["Hf", 0.1001, 0.2106, 0.7984], ["O", 0.955, 0.2541, 0.1184], ["La", 0.4397, 0.4077, 0.1221], ["O", 0.4627, 0.0082, 0.0949], ["La", 0.4423, 0.0955, 0.3117], ["Hf", 0.0778, 0.8927, 0.1489], ["Hf", 0.3224, 0.1006, 0.0034], ["O", 0.5105, 0.8088, 0.651], ["Hf", 0.6045, 0.1156, 0.0364], ["N", 0.7425, 0.9889, 0.0516], ["La", 0.8232, 0.9686, 0.3438], ["Hf", 0.8639, 0.5485, 0.4708], ["O", 0.2604, 0.745, 0.9596], ["O", 0.5542, 0.2723, 0.674], ["O", 0.8023, 0.6995, 0.0725], ["O", 0.622, 0.0171, 0.4088], ["O", 0.9139, 0.0664, 0.5292], ["O", 0.6553, 0.0342, 0.6608], ["La", 0.1355, 0.2373, 0.2538], ["O", 0.873, 0.3958, 0.3652], ["Hf", 0.6478, 0.161, 0.537], ["O", 0.7178, 0.5137, 0.5611], ["N", 0.0821, 0.2408, 0.4687], ["O", 0.2238, 0.0726, 0.3678], ["O", 0.34, 0.9728, 0.8737], ["O", 0.1536, 0.3643, 0.7201], ["O", 0.9813, 0.0936, 0.8753], ["O", 0.1185, 0.4464, 0.1387], ["La", 0.3543, 0.6558, 0.6162], ["Hf", 0.1609, 0.4033, 0.5405], ["Hf", 0.0722, 0.761, 0.5663], ["Hf", 0.6876, 0.5759, 0.9954], ["O", 0.6303, 0.7316, 0.9242], ["O", 0.2164, 0.4271, 0.3643], ["O", 0.9691, 0.8819, 0.9983], ["La", 0.4289, 0.7963, 0.0785], ["O", 0.2542, 0.6974, 0.4156], ["Hf", 0.258, 0.8795, 0.3819], ["La", 0.4165, 0.9946, 0.6894], ["O", 0.5496, 0.8079, 0.2844], ["O", 0.5012, 0.5375, 0.7171], ["O", 0.0925, 0.6886, 0.1523], ["O", 0.8414, 0.4871, 0.1031], ["O", 0.9593, 0.3387, 0.8638], ["O", 0.7578, 0.2122, 0.9892], ["La", 0.9888, 0.5259, 0.7501], ["Hf", 0.9813, 0.4082, 0.0286], ["O", 0.4822, 0.1852, 0.9243], ["O", 0.5115, 0.2307, 0.4443], ["O", 0.9179, 0.6618, 0.6012], ["Hf", 0.9024, 0.2653, 0.4901], ["O", 0.9823, 0.042, 0.196], ["O", 0.2559, 0.8642, 0.2057], ["O", 0.317, 0.5941, 0.1723], ["O", 0.3344, 0.4241, 0.5845], ["Hf", 0.9184, 0.6536, 0.2044], ["La", 0.381, 0.3626, 0.7878], ["O", 0.9636, 0.4238, 0.5696], ["O", 0.7847, 0.2533, 0.624], ["O", 0.7699, 0.1901, 0.3873], ["O", 0.5261, 0.6545, 0.4609], ["O", 0.9246, 0.8224, 0.2383], ["La", 0.7437, 0.3289, 0.2231], ["O", 0.2158, 0.7993, 0.6719], ["Hf", 0.9008, 0.0958, 0.0325], ["O", 0.0111, 0.6065, 0.3603], ["La", 0.7139, 0.3229, 0.8112], ["O", 0.9953, 0.8819, 0.6729], ["O", 0.3217, 0.2152, 0.1566], ["O", 0.7749, 0.6239, 0.32], ["O", 0.6021, 0.4173, 0.9883], ["Hf", 0.7879, 0.8404, 0.9655], ["Hf", 0.5626, 0.8501, 0.4694], ["La", 0.5295, 0.4281, 0.515], ["Hf", 0.8188, 0.9402, 0.6434], ["O", 0.5797, 0.2112, 0.1785], ["Hf", 0.103, 0.0632, 0.5207], ["O", 0.1687, 0.0137, 0.0428], ["O", 0.3266, 0.4769, 0.9537], ["O", 0.2327, 0.2286, 0.9094], ["O", 0.1433, 0.5807, 0.5958], ["Hf", 0.2075, 0.5911, 0.0206], ["O", 0.0501, 0.5584, 0.9406], ["La", 0.6696, 0.6748, 0.6999], ["N", 0.7491, 0.8404, 0.5174]]}, "structure_after_r2scan": {"lattice_angstrom": [[11.051, 0.249, 0.004], [0.249, 11.399, -0.456], [0.004, -0.456, 10.901]], "sites_fractional": [["N", 0.376, 0.9305, 0.4739], ["La", 0.1084, 0.9043, 0.8413], ["O", 0.5829, 0.4651, 0.291], ["O", 0.7981, 0.5555, 0.8174], ["Hf", 0.1653, 0.5402, 0.3462], ["Hf", 0.6356, 0.6399, 0.2977], ["N", 0.1264, 0.8544, 0.4068], ["N", 0.1822, 0.0567, 0.6805], ["O", 0.8026, 0.8912, 0.7982], ["O", 0.5796, 0.6319, 0.1216], ["Hf", 0.1053, 0.1985, 0.7821], ["O", 0.9764, 0.2564, 0.0906], ["La", 0.4107, 0.3768, 0.1973], ["O", 0.4669, 0.0108, 0.1006], ["La", 0.4013, 0.0713, 0.3135], ["Hf", 0.1005, 0.9124, 0.2122], ["Hf", 0.3145, 0.0814, 0.0096], ["O", 0.5143, 0.8351, 0.6589], ["Hf", 0.6066, 0.1175, 0.0324], ["N", 0.7382, 0.9899, 0.076], ["La", 0.7818, 0.983, 0.3217], ["Hf", 0.8768, 0.5295, 0.4589], ["O", 0.3241, 0.6797, 0.9492], ["O", 0.4809, 0.1911, 0.6664], ["O", 0.8334, 0.6904, 0.0527], ["O", 0.5823, 0.0376, 0.4306], ["O", 0.9262, 0.0533, 0.4878], ["O", 0.7756, 0.1629, 0.6376], ["La", 0.1034, 0.2246, 0.2596], ["O", 0.913, 0.3622, 0.3636], ["Hf", 0.5975, 0.2025, 0.5246], ["O", 0.7048, 0.5904, 0.4836], ["N", 0.0861, 0.2218, 0.5023], ["O", 0.181, 0.0528, 0.3282], ["O", 0.3277, 0.9291, 0.8826], ["O", 0.1759, 0.3482, 0.7272], ["O", 0.9846, 0.0909, 0.8598], ["O", 0.0676, 0.4997, 0.1785], ["La", 0.3642, 0.6921, 0.7286], ["Hf", 0.2096, 0.357, 0.547], ["Hf", 0.066, 0.7437, 0.5431], ["Hf", 0.6893, 0.576, 0.97], ["O", 0.6383, 0.7465, 0.9199], ["O", 0.2454, 0.381, 0.357], ["O", 0.9614, 0.905, 0.9971], ["La", 0.4621, 0.803, 0.0612], ["O", 0.2371, 0.6584, 0.4788], ["Hf", 0.3061, 0.7907, 0.3792], ["La", 0.3963, 0.0172, 0.7023], ["O", 0.6374, 0.8195, 0.2994], ["O", 0.535, 0.5988, 0.6987], ["O", 0.1081, 0.7321, 0.1339], ["O", 0.8123, 0.4533, 0.0445], ["O", 0.9668, 0.3384, 0.8456], ["O", 0.7578, 0.1992, 0.9853], ["La", 0.0122, 0.5247, 0.7415], ["Hf", 0.982, 0.4105, 0.0184], ["O", 0.4718, 0.1501, 0.9147], ["O", 0.4653, 0.2658, 0.421], ["O", 0.9169, 0.6538, 0.6007], ["Hf", 0.8941, 0.2448, 0.502], ["O", 0.9625, 0.0628, 0.2093], ["O", 0.3092, 0.8553, 0.2145], ["O", 0.295, 0.5885, 0.2336], ["O", 0.3438, 0.4558, 0.6335], ["Hf", 0.9459, 0.675, 0.1954], ["La", 0.3988, 0.3484, 0.8241], ["O", 0.8783, 0.4025, 0.6023], ["O", 0.6356, 0.36, 0.6049], ["O", 0.7473, 0.2058, 0.3895], ["O", 0.4867, 0.6987, 0.4137], ["O", 0.9295, 0.8393, 0.2539], ["La", 0.7496, 0.3389, 0.2174], ["O", 0.1406, 0.7162, 0.7126], ["Hf", 0.906, 0.0865, 0.0311], ["O", 0.0049, 0.6385, 0.3803], ["La", 0.7508, 0.3387, 0.7867], ["O", 0.008, 0.8998, 0.6314], ["O", 0.3031, 0.199, 0.1649], ["O", 0.8118, 0.5748, 0.2764], ["O", 0.5903, 0.4375, 0.9078], ["Hf", 0.7929, 0.845, 0.973], ["Hf", 0.5594, 0.8652, 0.4782], ["La", 0.5117, 0.4859, 0.5117], ["Hf", 0.8394, 0.9841, 0.6456], ["O", 0.5758, 0.2308, 0.1713], ["Hf", 0.1105, 0.0261, 0.5059], ["O", 0.1654, 0.0067, 0.0674], ["O", 0.318, 0.4358, 0.0166], ["O", 0.2334, 0.2001, 0.9035], ["O", 0.0929, 0.4866, 0.5219], ["Hf", 0.2219, 0.5893, 0.0539], ["O", 0.0813, 0.5384, 0.9457], ["La", 0.7049, 0.7139, 0.6884], ["N", 0.7388, 0.8837, 0.5416]]}, "run_times": ["r²SCAN and HSE06 on the channel's crystal in our DFT code (8 atoms): 8 s on 16 vCPUs (Intel Xeon).", "melt, quench and vibrations of the glass with PET-MAD, 6 runs (95 atoms): 2,082 to 2,188 s each on 4 vCPUs (AMD EPYC).", "r²SCAN relaxation of the glass in our DFT code, 6 runs (95 atoms): 188 to 1,425 s each on 16 vCPUs (AMD EPYC, Intel Xeon).", "levels of the glass in our DFT code, once with HSE06 and twice with dielectric-dependent PBE0, 6 runs (95 atoms): 432 to 1,003 s each on 16 vCPUs (AMD EPYC, Intel Xeon).", "melt and quench of the insulator on the channel with PET-MAD, 10 runs (269 atoms): 1,125 to 1,647 s each on 16 vCPUs (AMD EPYC).", "r²SCAN relaxation of the stack in our DFT code, 10 runs (365 atoms): 278 to 501 s each on 16 vCPUs (Intel Xeon)."]}